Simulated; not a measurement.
{"formula": "Ca2Ag3Ge2", "space_group": "C2/m", "property": "orbital make-up of the electronic states", "method": {"name": "r²SCAN, with Löwdin's projections of the states", "program": "our DFT code", "known_error": "In our tests on 61 crystals, our DFT code and VASP agreed within 0.05 eV on a centre and 1 point on a share nine times in ten, but another choice of orbitals often changes a share by 10 to 60% of itself, and typically moves a centre by 0.1 eV, or by 0.3 for an early metal's d and 0.7 for a metal's p."}, "notes": ["Our DFT code projects the states on free atoms' orbitals, made orthogonal by Löwdin's method, and our own script averages over energy, so counts and shares are approximate.", "A shell's centre is the mean energy of the middle 80% of its filled states, over all its element's atoms, and its marks are the means around their 10% and 90% points. Its count includes its share of the bonds, so a formally empty shell has one too.", "Energies are from the Fermi level, and states are counted down to −12 eV, or −17 for Ge 4s and Ge 4p. A shell may have gaps between its marks, so its centre is a mean and needn't be a level. Weight in a distant band can pull a mark far out, and the centre too.", "Densities of states are of both spins, and are converged to about 5%, except beside narrow peaks and in dips. Those at the Fermi level are averaged over about 0.1 eV, so beside a steep edge they take in its tail.", "The rest of the states lies in shells that aren't named, such as most elements' outer s, or in no orbital, as between the atoms. Most metals' empty p shells aren't projected on, so their neighbours' counts and shares take in part of that weight.", "The empty d shell of Ca is projected on for the shares, and not for the counts.", "The d shell of Ca is wide enough to take in part of the neighbours' states, so its weight at the Fermi level can be too high."], "values": {"filled_shells": {"Ag 4d": {"electrons_per_atom": 9.8, "centre_eV": -5.07, "lower_mark_eV": -5.9, "upper_mark_eV": -4.1}, "Ge 4s": {"electrons_per_atom": 1.7, "centre_eV": -8.37, "lower_mark_eV": -9.9, "upper_mark_eV": -2.9}, "Ge 4p": {"electrons_per_atom": 3.6, "centre_eV": -2.43, "lower_mark_eV": -5.7, "upper_mark_eV": -0.6}}, "states_at_the_fermi_level_per_eV_per_atom": 0.27, "mean_states_per_eV_per_atom_in_ranges_from_the_fermi_level": {"−1.5 to 0 eV": 0.44, "−0.3 to 0 eV": 0.31, "0 to 0.3 eV": 0.27, "0 to 1.5 eV": 0.35}, "shares_at_the_fermi_level_percent": {"Ge 4p": 43, "Ca 3d": 29, "Ag 4d": 7, "Ge 4s": 3, "the rest": 19}, "states_at_the_fermi_level_per_eV_per_atom_of_its_element": {"Ca 3d": 0.27, "Ag 4d": 0.043, "Ge 4s": 0.025, "Ge 4p": 0.4}}, "structure": {"cell": {"a": 10.491, "b": 4.335, "c": 7.146, "beta": 114.12}, "sites": [["Ca", "4i", 0.3579, 0, 0.236], ["Ag", "2a", 0, 0, 0], ["Ag", "4i", 0.1145, 0, 0.4348], ["Ge", "4i", 0.3563, 0, 0.7945]], "relaxed_in": "r²SCAN", "starting_structure": "a calculated one from the Alexandria database"}, "ground_state": {"method": "r²SCAN", "program": "our DFT code", "energy_above_hull_meV_per_atom": 106, "magnetic_order": "none"}, "notes_on_the_results": {"notes": ["Within 1.5 eV of the Fermi level the density of states, per eV and atom and averaged over about 0.1 eV, is highest (0.65) at −1.10 eV. It stays above half of that from −2.28 to −0.18 eV, which reaches beyond those 1.5 eV. Within 1.5 eV of the Fermi level it is lowest (0.27) at the Fermi level."]}, "run_times": {"this_property": ["Our DFT code, r²SCAN single point with density of states, 2 runs (7 atoms, 486 k-points, 2,890-point k-mesh for the density of states): 29 to 34 s each on 16 vCPUs (AMD EPYC).", "Of these, the runs added for the analysis of the shells (methods run: r²SCAN) used 9.1 vCPU-minutes.", "Of these, the runs added for the analysis of the Fermi level (methods run: r²SCAN) used 7.7 vCPU-minutes.", "A calculation may also rest on runs that weren't added for it."]}}